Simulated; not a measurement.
{"formula": "Cs2PtCl4", "space_group": "P4/mmm", "property": "surface energy and band edges", "of": {"face": "(1 1 0)", "termination": "half a plane of Cs, with Cl at 0.26 Å beneath it as cut"}, "method": {"name": "r²SCAN+rVV10 on a slab, with HSE06 for the band edges that are marked so", "program": "dft", "known_error": "In our tests on ten faces, ionisation energies were on average 0.4 eV off in HSE06 and 0.8 in r²SCAN, and up to 1.1 and 1.7 too low (MgO), and seven faces' affinities 0.3 and 0.4 eV off on average, and up to 0.9 and 1.2; the surface energy is untested."}, "notes": ["The cut leaves half of one plane on each side, and a face that ends in a whole plane can have very different values.", "The cut breaks 16.5 Cs–Cl (3.49 Å) bonds per nm², for the two new faces together.", "The slab is bare and stoichiometric. A learned potential (PET-OMat) chose its cut and starting positions, from which r²SCAN+rVV10 relaxed it, with its middle held. A reconstruction may have been missed.", "The remaining notes are on the crystal's structure and ground state.", "In our tests on compounds of Rh, Ir, Pd, Pt or Au with oxygen or a halogen, the gap in r²SCAN+rVV10 was typically 30 to 50% narrower than HSE06's, which may itself be too wide.", "With spin–orbit coupling a gap in r²SCAN+rVV10 is usually too narrow, so it needn't be nearer the real one than the gap without."], "values": {"surface_energy_J_per_m2": 0.29, "ionisation_energy_eV": 4.48, "electron_affinity_eV": 2.12, "ionisation_energy_hse06_eV": 5.24, "electron_affinity_hse06_eV": 1.63, "gap_at_face_eV": 2.35, "tensile_surface_stress_averaged_over_directions_N_per_m": 0.0, "outer_atoms_move_out_from_slab_middle_A": {"Cs": -0.29}}, "structure": {"cell": {"a": 7.274, "c": 4.703}, "sites": [["Cs", "2e", 0, 0.5, 0.5], ["Pt", "1a", 0, 0, 0], ["Cl", "4j", 0.2251, 0.2251, 0]], "relaxed_in": "r²SCAN+rVV10", "starting_structure": "a calculated one from the Materials Project", "slab": {"atoms": 56, "thickness_A": 20.6, "surface_cell": {"a": 9.41, "b": 10.29, "gamma": 90.0}}}, "ground_state": {"method": "r²SCAN+rVV10", "program": "dft", "energy_above_hull_meV_per_atom": 45, "magnetic_order": "none"}, "notes_on_the_results": {"notes": ["The values leave out spin–orbit coupling, which takes the crystal's gap from 2.35 to 2.05 eV, and can move both band edges.", "The remaining notes are on the crystal's structure and ground state.", "The crystal's relaxation began in space group Cmcm with 14 atoms in the primitive cell, and ended within 0.03 Å of the higher symmetry of space group P4/mmm."]}, "run_times": {"this_property": ["The learned potential PET-OMat, first guess at the structure, which DFT may not use (7 atoms): 12 s on 4 vCPUs (AMD EPYC).", "The learned potential PET-OMat, screening and relaxations of candidate slabs, 3 runs (at most 128 atoms): from 35 s (1 face) to 3.1 min (12 faces) on 16 vCPUs, summing to 5.1 min.", "r²SCAN+rVV10 relaxation in a fixed cell, 6 runs (cell with vacuum): from 15 s (42 atoms, 4 k-points, 2 steps) to 39 s (42 atoms, 4 k-points, 5 steps) on 16 vCPUs, summing to 2.4 min.", "r²SCAN+rVV10 single point, 7 runs (cell with vacuum): from 13 s (28 atoms, 9 k-points) to 25 s (56 atoms, 6 k-points) on 16 vCPUs (AMD EPYC), summing to 2.1 min.", "r²SCAN+rVV10 single point, 5 runs: from 10 s (7 atoms, 63 k-points) to 37 s (28 atoms, 4 k-points, cell with vacuum) on 4 vCPUs, summing to 1.8 min.", "r²SCAN+rVV10 single point with band energies, 3 runs (cell with vacuum): from 33 s (42 atoms, 9 k-points, bands at 14 k-points) to 56 s (56 atoms, 6 k-points, bands at 12 k-points) on 16 vCPUs (AMD EPYC), summing to 2.1 min.", "r²SCAN+rVV10 single point with band energies, 2 runs (7 atoms, bands at 1 k-point): 6 s (45 k-points) and 7 s (54 k-points) on 4 vCPUs.", "HSE06 single point with band energies (7 atoms, 54 k-points, bands at 2 k-points): 14 s on 16 vCPUs (AMD EPYC).", "HSE06 single point, 3 runs (4 k-points, cell with vacuum): from 47 s (28 atoms) to 2.8 min (42 atoms) on 16 vCPUs, summing to 4.6 min.", "Together these used 4.6 vCPU-hours.", "These runs were for 3 cuts of its faces together."]}}